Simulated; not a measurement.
{"material": "Ni(111) on CaF₂(110) (fluorite structure)", "family": "metal films on oxides and halides", "design": {"metal": "Ni(111)", "substrate": "CaF2(110)"}, "interface": "Ni(111) on CaF₂(110) (fluorite structure)", "metal_structure": "fcc", "model": "A clean film on a clean face, at 0 K. It is strained to a common cell with at least six of its atoms to a layer, and never to a smaller one or a multiple of that, even where the two lattices match, so it usually meets the face at many different sites. The work of adhesion is the work to part them, or twice the metal's surface energy if that is less. The contact angle follows from it by the Young–Dupré equation.", "method": "r²SCAN+rVV10 with PAW at 450 eV, in the DFT code. The learned potential PET-MAD searched for the face's reconstruction and the film's placing, and DFT relaxed the lowest that it found, with the ceramic's lower half held and the film's outer layers rigid. There is no dipole correction. Each material's crystal and surface energy, and an insulator's band edges, were calculated once beforehand, and aren't among this design's timed runs.", "check_against_measurements": {"summary": "The work of adhesion was compared with published wetting, mostly read at second hand (Harding 1970, Ogino 1973, Li 1992, Gladkikh 2015, and others). Nearly all is of liquid drops, whose works were divided by 0.78, the median ratio of the liquids' measured tensions to the calculated surface energies. On 46 pairs, changes were 0.73 J/m² off, against 0.84 for predicting none, but changes of substrate alone were no better than predicting none, and Fe, Co and Ni on silica came out about 1 J/m² too low. So the least change is supported only for a change of metal. A single contact angle, fitted to all pairs, does better, at 0.60. Pairs that reacted in the laboratory were left out, though some are allowed here, such as Ti on MgO. The angle was not scored, and the height and the barrier are unchecked. Three pairs that were found later, on Y₂O₃ and BaTiO₃, were missed by 0.4 to 0.6 J/m², and leave those figures nearly as they are. Only 16 of the listed crystals were compared, so the rest are unchecked, as are films of Sb, Bi and compounds.", "properties": {"work of adhesion": {"bar": "missed, with an error in a change of 0.73 J/m² where at most 0.45 was allowed, and 73% of signs right where 80% were needed", "least_change_taken_as_resolved": "0.8 J/m²"}}, "failed": {"a work of adhesion's change between two substrates": "an error in a change of 0.68 J/m², against a bar of 0.45 and 0.60 for predicting no change"}}, "warnings": ["The pair was screened for reactions by a potential with no spin, which can miss this metal's."], "work_of_adhesion_J_per_m2": 0.57, "work_to_part_J_per_m2": 0.57, "work_to_part_before_sides_relax_J_per_m2": 0.72, "work_to_part_by_PET_MAD_J_per_m2": 0.41, "given_back_as_sides_relax_J_per_m2": {"film": 0.09, "ceramic": 0.07}, "contact_angle_degrees": 140, "metal_surface_energy_J_per_m2": 2.47, "ceramic_surface_energy_mean_of_both_faces_J_per_m2": 0.86, "first_layer_above_highest_ceramic_atom_angstrom": 2.28, "first_layer_to_nearest_ceramic_atom": {"Ni–F": {"least_angstrom": 2.14, "mean_angstrom": 2.91, "film_atoms": 16, "film_atoms_near_the_least": 3, "near_means_within_angstrom": 0.35}, "Ni–Ca": {"least_angstrom": 2.89, "mean_angstrom": 3.33, "film_atoms": 16, "film_atoms_near_the_least": 6, "near_means_within_angstrom": 0.35}}, "in_the_top_angstrom_of_a_cell_of_the_bare_face": "2 F and 1 Ca", "area_angstrom2": 83.0, "film_principal_strains": [0.0259, -0.0285], "angle_as_laid_between_film_shortest_in_plane_bond_and_face_shortest_repeat_degrees": 15.8, "k_mesh": [4, 2, 1], "electron_barrier_with_HSE06_edges_eV": 4.32, "ceramic_HSE06_gap_on_its_mesh_eV": 9.53, "barrier_range_over_the_middle_atoms_eV": 0.58, "barrier_definition": "The bulk's HSE06 conduction edge, lined up on the electrostatic potential at the slab's middle atoms, less the slab's r²SCAN+rVV10 Fermi level. The range is the span of those atoms' line-ups. That span is between single sites of a thin, relaxed slab, and isn't the mean's error. In 173 test designs the innermost atoms alone moved the mean by at most about 0.25 eV.", "bulk_HSE06_and_r2SCAN_edges_seconds_on_16_CPUs": 4, "structure_relaxed_by_PET_MAD": {"cell_angstrom": [[3.83, 5.416, 0.0], [-11.489, 5.416, 0.0], [0.0, 0.0, 27.281]], "elements": ["F", "F", "F", "F", "F", "F", "F", "F", "Ca", "Ca", "Ca", "Ca", "F", "F", "F", "F", "F", "F", "F", "F", "Ca", "Ca", "Ca", "Ca", "F", "F", "F", "F", "F", "F", "F", "F", "Ca", "Ca", "Ca", "Ca", "F", "F", "F", "F", "F", "F", "F", "F", "Ca", "Ca", "Ca", "Ca", "F", "F", "F", "F", "F", "F", "F", "F", "Ca", "Ca", "Ca", "Ca", "Ni", "Ni", "Ni", "Ni", "Ni", "Ni", "Ni", "Ni", "Ni", "Ni", "Ni", "Ni", "Ni", "Ni", "Ni", "Ni", "Ni", "Ni", "Ni", "Ni", "Ni", "Ni", "Ni", "Ni", "Ni", "Ni", "Ni", "Ni", "Ni", "Ni", "Ni", "Ni", "Ni", "Ni", "Ni", "Ni", "Ni", "Ni", "Ni", "Ni", "Ni", "Ni", "Ni", "Ni", "Ni", "Ni", "Ni", "Ni", "Ni", "Ni", "Ni", "Ni", "Ni", "Ni", "Ni", "Ni", "Ni", "Ni", "Ni", "Ni", "Ni", "Ni", "Ni", "Ni"], "positions_angstrom": [[-5.745, 9.543, 5.501], [-5.745, 4.127, 5.501], [1.915, 4.127, 5.501], [-1.915, 4.127, 5.501], [-5.745, 6.711, 5.5], [-1.915, 6.711, 5.5], [-9.575, 6.711, 5.5], [-1.915, 1.294, 5.5], [-7.66, 5.419, 5.657], [-3.83, 5.419, 5.657], [-0.0, 0.002, 5.657], [-0.0, 5.419, 5.657], [-7.66, 6.778, 7.443], [-3.83, 6.778, 7.443], [-0.0, 1.362, 7.443], [-0.0, 6.778, 7.443], [-7.66, 9.474, 7.443], [-7.66, 4.058, 7.443], [-0.0, 4.058, 7.443], [-3.83, 4.058, 7.443], [-5.745, 8.126, 7.361], [-5.745, 2.71, 7.361], [1.915, 2.71, 7.361], [-1.915, 2.71, 7.361], [-5.745, 9.478, 9.341], [-5.745, 4.062, 9.341], [1.915, 4.062, 9.341], [-1.915, 4.062, 9.341], [-5.745, 6.77, 9.341], [-1.915, 6.77, 9.341], [-9.574, 6.77, 9.341], [-1.915, 1.354, 9.341], [-7.66, 5.416, 9.342], [-3.83, 5.416, 9.342], [0.0, 0.0, 9.342], [0.0, 5.416, 9.342], [-7.755, 6.773, 11.33], [-3.837, 6.776, 11.246], [0.015, 1.364, 11.37], [0.069, 6.778, 11.268], [-7.679, 9.478, 11.237], [-7.649, 4.048, 11.251], [-0.048, 4.06, 11.269], [-3.762, 4.055, 11.304], [-5.753, 8.114, 11.293], [-5.736, 2.706, 11.293], [1.902, 2.746, 11.253], [-1.907, 2.712, 11.309], [-5.774, 9.506, 13.15], [-5.714, 4.087, 13.2], [1.897, 4.09, 13.14], [-1.836, 4.096, 13.466], [-5.755, 6.725, 13.189], [-1.894, 6.702, 13.131], [-9.606, 6.63, 13.653], [-1.967, 1.386, 13.452], [-7.628, 5.353, 13.095], [-3.842, 5.453, 13.084], [-0.021, -0.072, 13.12], [0.007, 5.439, 13.083], [-2.503, 8.237, 15.822], [0.618, 11.286, 15.928], [-0.105, 8.894, 15.847], [-4.158, 9.94, 15.916], [-4.881, 7.56, 15.818], [-1.771, 10.594, 15.845], [-6.538, 9.265, 15.813], [-3.42, 12.316, 15.87], [-8.22, 10.956, 15.949], [-5.098, 14.038, 15.82], [-5.814, 11.674, 15.649], [-9.913, 12.578, 15.594], [-10.636, 10.261, 15.893], [-7.512, 13.337, 15.849], [-12.337, 11.958, 15.837], [-9.239, 14.985, 15.603], [-1.498, 9.193, 17.805], [-2.211, 6.844, 17.831], [0.892, 9.861, 17.806], [-3.171, 10.901, 17.829], [-3.901, 8.516, 17.808], [-0.794, 11.57, 17.817], [-5.585, 10.242, 17.789], [-6.281, 7.863, 17.812], [-7.225, 11.933, 17.81], [-7.959, 9.53, 17.816], [-4.861, 12.582, 17.768], [-8.953, 13.581, 17.724], [-9.649, 11.237, 17.826], [-6.529, 14.279, 17.822], [-11.3, 12.899, 17.763], [-12.078, 10.517, 17.759], [-0.503, 10.173, 19.78], [-1.221, 7.804, 19.78], [-1.939, 5.434, 19.78], [-2.179, 11.866, 19.78], [-2.897, 9.496, 19.78], [-3.615, 7.126, 19.78], [-4.572, 11.189, 19.78], [-5.29, 8.819, 19.78], [-6.248, 12.881, 19.78], [-6.966, 10.512, 19.78], [-7.684, 8.142, 19.78], [-7.923, 14.574, 19.78], [-8.641, 12.204, 19.78], [-9.36, 9.834, 19.78], [-10.317, 13.897, 19.78], [-11.035, 11.527, 19.78], [-2.578, 8.142, 21.781], [0.534, 11.189, 21.781], [-0.184, 8.819, 21.781], [-4.253, 9.835, 21.781], [-4.971, 7.465, 21.781], [-1.86, 10.512, 21.781], [-6.647, 9.158, 21.781], [-3.535, 12.204, 21.781], [-8.322, 10.85, 21.781], [-5.211, 13.897, 21.781], [-5.929, 11.527, 21.781], [-9.998, 12.543, 21.781], [-10.716, 10.173, 21.781], [-7.604, 13.22, 21.781], [-12.392, 11.866, 21.781], [-9.28, 14.912, 21.781]]}, "structure_relaxed_by_DFT": {"cell_angstrom": [[3.83, 5.416, 0.0], [-11.489, 5.416, 0.0], [0.0, 0.0, 27.281]], "elements": ["F", "F", "F", "F", "F", "F", "F", "F", "Ca", "Ca", "Ca", "Ca", "F", "F", "F", "F", "F", "F", "F", "F", "Ca", "Ca", "Ca", "Ca", "F", "F", "F", "F", "F", "F", "F", "F", "Ca", "Ca", "Ca", "Ca", "F", "F", "F", "F", "F", "F", "F", "F", "Ca", "Ca", "Ca", "Ca", "F", "F", "F", "F", "F", "F", "F", "F", "Ca", "Ca", "Ca", "Ca", "Ni", "Ni", "Ni", "Ni", "Ni", "Ni", "Ni", "Ni", "Ni", "Ni", "Ni", "Ni", "Ni", "Ni", "Ni", "Ni", "Ni", "Ni", "Ni", "Ni", "Ni", "Ni", "Ni", "Ni", "Ni", "Ni", "Ni", "Ni", "Ni", "Ni", "Ni", "Ni", "Ni", "Ni", "Ni", "Ni", "Ni", "Ni", "Ni", "Ni", "Ni", "Ni", "Ni", "Ni", "Ni", "Ni", "Ni", "Ni", "Ni", "Ni", "Ni", "Ni", "Ni", "Ni", "Ni", "Ni", "Ni", "Ni", "Ni", "Ni", "Ni", "Ni", "Ni", "Ni"], "positions_angstrom": [[-5.745, 9.543, 5.501], [-5.745, 4.127, 5.501], [1.915, 4.127, 5.501], [-1.915, 4.127, 5.501], [-5.745, 6.711, 5.5], [-1.915, 6.711, 5.5], [-9.575, 6.711, 5.5], [-1.915, 1.294, 5.5], [-7.66, 5.419, 5.657], [-3.83, 5.419, 5.657], [-0.0, 0.002, 5.657], [-0.0, 5.419, 5.657], [-7.66, 6.778, 7.443], [-3.83, 6.778, 7.443], [-0.0, 1.362, 7.443], [-0.0, 6.778, 7.443], [-7.66, 9.474, 7.443], [-7.66, 4.058, 7.443], [-0.0, 4.058, 7.443], [-3.83, 4.058, 7.443], [-5.745, 8.126, 7.361], [-5.745, 2.71, 7.361], [1.915, 2.71, 7.361], [-1.915, 2.71, 7.361], [-5.745, 9.478, 9.341], [-5.745, 4.062, 9.341], [1.915, 4.062, 9.341], [-1.915, 4.062, 9.341], [-5.745, 6.77, 9.341], [-1.915, 6.77, 9.341], [-9.574, 6.77, 9.341], [-1.915, 1.354, 9.341], [-7.66, 5.416, 9.342], [-3.83, 5.416, 9.342], [0.0, 0.0, 9.342], [0.0, 5.416, 9.342], [-7.742, 6.765, 11.285], [-3.84, 6.784, 11.214], [0.016, 1.357, 11.313], [0.06, 6.784, 11.229], [-7.681, 9.468, 11.213], [-7.658, 4.044, 11.222], [-0.044, 4.059, 11.248], [-3.761, 4.062, 11.271], [-5.759, 8.117, 11.286], [-5.734, 2.71, 11.277], [1.903, 2.722, 11.283], [-1.906, 2.714, 11.326], [-5.785, 9.526, 13.103], [-5.719, 4.102, 13.117], [1.897, 4.115, 13.088], [-1.85, 4.111, 13.409], [-5.76, 6.722, 13.12], [-1.896, 6.699, 13.057], [-9.6, 6.674, 13.518], [-1.951, 1.396, 13.333], [-7.64, 5.359, 13.061], [-3.841, 5.458, 13.05], [-0.027, -0.047, 13.081], [0.01, 5.447, 13.048], [-2.487, 8.302, 15.798], [0.629, 11.347, 15.901], [-0.098, 8.957, 15.839], [-4.138, 10.003, 15.9], [-4.864, 7.62, 15.805], [-1.757, 10.666, 15.842], [-6.525, 9.321, 15.787], [-3.41, 12.374, 15.847], [-8.209, 11.011, 15.917], [-5.093, 14.087, 15.796], [-5.808, 11.724, 15.631], [-9.9, 12.651, 15.621], [-10.626, 10.318, 15.872], [-7.498, 13.388, 15.828], [-12.317, 12.022, 15.826], [-9.222, 15.047, 15.602], [-1.465, 9.269, 17.81], [-2.179, 6.912, 17.827], [0.936, 9.944, 17.796], [-3.138, 10.979, 17.827], [-3.862, 8.598, 17.804], [-0.75, 11.646, 17.816], [-5.542, 10.315, 17.779], [-6.248, 7.932, 17.81], [-7.192, 12.004, 17.797], [-7.92, 9.615, 17.805], [-4.821, 12.664, 17.768], [-8.903, 13.661, 17.729], [-9.61, 11.308, 17.816], [-6.495, 14.35, 17.819], [-11.265, 12.991, 17.77], [-12.02, 10.609, 17.76], [-0.453, 10.261, 19.792], [-1.172, 7.892, 19.792], [-1.89, 5.522, 19.792], [-2.129, 11.954, 19.792], [-2.847, 9.584, 19.792], [-3.565, 7.214, 19.792], [-4.523, 11.277, 19.792], [-5.241, 8.907, 19.792], [-6.198, 12.969, 19.792], [-6.916, 10.6, 19.792], [-7.634, 8.23, 19.792], [-7.874, 14.662, 19.792], [-8.592, 12.292, 19.792], [-9.31, 9.923, 19.792], [-10.267, 13.985, 19.792], [-10.985, 11.615, 19.792], [-2.528, 8.23, 21.794], [0.584, 11.277, 21.794], [-0.134, 8.907, 21.794], [-4.203, 9.923, 21.794], [-4.922, 7.553, 21.794], [-1.81, 10.6, 21.794], [-6.597, 9.246, 21.794], [-3.485, 12.292, 21.794], [-8.273, 10.938, 21.794], [-5.161, 13.985, 21.794], [-5.879, 11.615, 21.794], [-9.948, 12.631, 21.794], [-10.666, 10.261, 21.794], [-7.554, 13.308, 21.794], [-12.342, 11.954, 21.794], [-9.23, 15.0, 21.794]]}, "notes_on_the_results": {"warnings": ["The ceramic's top, from which the height is taken, is at its highest F, and 0.34 Å above the bare face's. Of the atoms in its outer 1 Å, 3 of 8 F have risen by 0.15 to 0.34 Å and 1 of 8 F has sunk by 0.12 Å. The rest have kept their heights within 0.1 Å."]}, "run_times": ["search of a film's placings with PET-MAD (124 atoms): 123 s on 16 vCPUs (Intel Xeon).", "r²SCAN+rVV10 relaxation of a slab (124 atoms): 1,238 s on 60 vCPUs (AMD EPYC).", "r²SCAN+rVV10 relaxation of a slab, 4 runs (60 to 64 atoms): 26 to 448 s each on 16 vCPUs (AMD EPYC, Intel Xeon).", "r²SCAN+rVV10 levels of a slab (124 atoms): 136 s on 60 vCPUs (AMD EPYC)."]}